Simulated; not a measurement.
{"formula": "SnBi2Te", "space_group": "P4/nmm", "property": "Bader charges", "method": {"name": "r²SCAN+rVV10, with Bader's analysis of the density", "program": "our DFT code", "known_error": "In our tests on over 100 crystals, our DFT code's and VASP's mean charges of an element differed by 0.01 e in the median, and by about 0.3 e at most, in perchlorates, where our DFT code's match a calculation with all the electrons."}, "notes": ["Sites are numbered by element in the order of the structure's list, and are given only where an element's atoms differ by 0.05 e or more.", "A Bader charge is not an oxidation state: in a salt it's usually smaller, and in an alloy it also counts how the atoms share the space.", "Our own script averages the atoms' charges, and gives any maximum of the density on a bond between two like atoms of a non-metal or metalloid to those atoms.", "Electrons between the atoms, as in an electride, count as an atom's unless the density has a maximum there.", "The values leave out spin–orbit coupling."], "caution": "The crystal's structure or ground state is in some doubt; see the notes after the results.", "structure": {"origin_choice": 2, "cell": {"a": 4.52, "c": 12.996}, "sites": [["Sn", "2c", 0.25, 0.25, 0.1108], ["Bi", "2c", 0.25, 0.25, 0.3669], ["Bi", "2c", 0.25, 0.25, 0.6044], ["Te", "2c", 0.25, 0.25, 0.8797]], "relaxed_in": "r²SCAN+rVV10", "starting_structure": "a calculated one from the Alexandria database"}, "values": {"mean_charges_e": {"Sn": 0.64, "Bi": 0.02, "Te": -0.67}, "charges_of_unlike_sites_e": {"Bi1": -0.1, "Bi2": 0.13}, "mean_basin_volumes_Å3": {"Sn": 26.7, "Bi": 33.6, "Te": 38.8}}, "ground_state": {"method": "r²SCAN+rVV10", "program": "our DFT code", "energy_above_hull_meV_per_atom": 44, "magnetic_order": "none"}, "notes_on_the_results": {"notes": ["The remaining notes are on the crystal's structure and ground state.", "The crystal's relaxation began in space group P2_1/m with 8 atoms in the primitive cell, and ended within 0.03 Å of the higher symmetry of space group P4/nmm.", "The ground state's bands, in r²SCAN+rVV10, touch or overlap only slightly, and that functional can close a real gap.", "Spin–orbit coupling takes the ground state's density of states at the Fermi level from 0.14 to 0.20 per eV per atom."]}, "run_times": {"this_property": ["Our DFT code, r²SCAN+rVV10 single point with Bader charges (8 atoms, 324 k-points): 17 s on 16 vCPUs (AMD EPYC)."]}}